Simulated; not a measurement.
{"formula": "Sr2Pt2Ag", "space_group": "C2/c", "property": "orbital make-up of the electronic states", "method": {"name": "r²SCAN, with Löwdin's projections of the states", "program": "our DFT code", "known_error": "In our tests on 61 crystals, our DFT code and VASP agreed within 0.05 eV on a centre and 1 point on a share nine times in ten, but another choice of orbitals often changes a share by 10 to 60% of itself, and typically moves a centre by 0.1 eV, or by 0.3 for an early metal's d and 0.7 for a metal's p."}, "notes": ["Our DFT code projects the states on free atoms' orbitals, made orthogonal by Löwdin's method, and our own script averages over energy, so counts and shares are approximate.", "A shell's centre is the mean energy of the middle 80% of its filled states, over all its element's atoms, and its marks are the means around their 10% and 90% points. Its count includes its share of the bonds, so a formally empty shell has one too.", "Energies are from the Fermi level, and states are counted down to −12 eV. A shell may have gaps between its marks, so its centre is a mean and needn't be a level. Weight in a distant band can pull a mark far out, and the centre too.", "Densities of states are of both spins, and are converged to about 5%, except beside narrow peaks and in dips. Those at the Fermi level are averaged over about 0.1 eV, so beside a steep edge they take in its tail.", "The empty d shell of Sr is projected on for the shares, and not for the counts.", "The d shell of Sr is wide enough to take in part of the neighbours' states, so its weight at the Fermi level can be too high.", "These states are calculated without spin–orbit coupling, which would split Pt 5d."], "caution": "Some of these results are doubtful; see the notes after them.", "values": {"filled_shells": {"Pt 5d": {"electrons_per_atom": 9.4, "centre_eV": -2.71, "lower_mark_eV": -4.2, "upper_mark_eV": -1.5}, "Ag 4d": {"electrons_per_atom": 9.9, "centre_eV": -4.82, "lower_mark_eV": -5.3, "upper_mark_eV": -3.1}}, "states_at_the_fermi_level_per_eV_per_atom": 0.31, "mean_states_per_eV_per_atom_in_ranges_from_the_fermi_level": {"−1.5 to 0 eV": 0.45, "−0.3 to 0 eV": 0.32, "0 to 0.3 eV": 0.31, "0 to 1.5 eV": 0.44}, "shares_at_the_fermi_level_percent": {"Sr 4d": 34, "Pt 5d": 20, "Ag 4d": 3, "the rest": 43}, "states_at_the_fermi_level_per_eV_per_atom_of_its_element": {"Sr 4d": 0.26, "Pt 5d": 0.16, "Ag 4d": 0.044}}, "structure": {"cell": {"a": 10.042, "b": 5.794, "c": 8.524, "beta": 104.37}, "sites": [["Sr", "8f", 0.1499, 0.1446, 0.1511], ["Pt", "8f", 0.1346, 0.3616, 0.5048], ["Ag", "4e", 0, 0.6472, 0.25]], "relaxed_in": "r²SCAN", "starting_structure": "a calculated one, made by putting other elements into a structure from the Materials Project or the Crystallography Open Database and relaxing it with the learned potential PET-OMat"}, "ground_state": {"method": "r²SCAN", "program": "our DFT code", "energy_above_hull_meV_per_atom": 21, "magnetic_order": "none"}, "notes_on_the_results": {"notes": ["Within 1.5 eV of the Fermi level the density of states, per eV and atom and averaged over about 0.1 eV, is highest (1.00) at −1.45 eV. Within 1.5 eV of the Fermi level it is lowest (0.31) at +0.10 eV.", "The rest of the states lies in shells that aren't named, such as most elements' outer s, or in no orbital, as between the atoms. At the Fermi level it is so large that the named shells are a poor description. Most metals' empty p shells aren't projected on, so their neighbours' counts and shares take in part of that weight.", "The remaining notes are on the crystal's structure and ground state.", "The crystal lies 21 meV per atom above another structure of this formula, one from Alexandria in space group Immm."]}, "run_times": {"this_property": ["Our DFT code, r²SCAN single point with density of states, 2 runs (10 atoms, 245 k-points, 1,568-point k-mesh for the density of states): 40 to 57 s each on 16 vCPUs (AMD EPYC).", "Of these, the runs added for the analysis of the shells (methods run: r²SCAN) used 11 vCPU-minutes.", "Of these, the runs added for the analysis of the Fermi level (methods run: r²SCAN) used 15 vCPU-minutes.", "A calculation may also rest on runs that weren't added for it."]}}